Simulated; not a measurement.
{"formula": "ZnSeO3·H2O", "space_group": "P2_1/c", "property": "electric field gradients and quadrupole couplings", "method": {"name": "r²SCAN+rVV10", "program": "dft", "known_error": "In our tests on 74 crystals, 83 quadrupole couplings of various elements lay typically 10% from the measured ones, and within 25% four times in five, though small ones can be far off."}, "notes": ["The gradients are for atoms at rest. Vzz is the tensor's principal value of largest size. A coupling is the size of eQVzz/h, for the isotope's tabulated quadrupole moment Q (Stone, IAEA, INDC(NDS)-0833, 2021). A site's number counts its element's sites in the structure's order.", "Our tests had no ²H. Where water or a CH₃, NH₃ or NH₄ group turns, a measured coupling is an average, and can be far smaller.", "The remaining notes are on the crystal's structure and ground state.", "The gap in r²SCAN+rVV10 is typically 20 to 30% too narrow, by our tests."], "caution": "Some of these results are doubtful; see the notes after them.", "values": {"sites": {"Zn": {"Vzz_1e21_V_per_m2": -1.31, "asymmetry": 0.32, "Vzz_axis": "at 17° to its shortest bond (to O)", "isotope": "67Zn", "quadrupole_coupling_size_MHz": 3.87, "highest_NQR_line_MHz": 1.14}, "H1": {"Vzz_1e21_V_per_m2": 3.65, "asymmetry": 0.09, "isotope": "2H", "quadrupole_coupling_size_MHz": 0.252, "highest_NQR_line_MHz": 0.195}, "H2": {"Vzz_1e21_V_per_m2": 3.37, "asymmetry": 0.09, "isotope": "2H", "quadrupole_coupling_size_MHz": 0.233, "highest_NQR_line_MHz": 0.18}, "Se": {"Vzz_1e21_V_per_m2": -36.2, "asymmetry": 0.06}, "O1": {"Vzz_1e21_V_per_m2": 14.1, "asymmetry": 0.07, "isotope": "17O", "quadrupole_coupling_size_MHz": 8.74, "highest_NQR_line_MHz": 2.62}, "O2": {"Vzz_1e21_V_per_m2": 13.4, "asymmetry": 0.52, "isotope": "17O", "quadrupole_coupling_size_MHz": 8.27, "highest_NQR_line_MHz": 2.37}, "O3": {"Vzz_1e21_V_per_m2": 13.1, "asymmetry": 0.38, "isotope": "17O", "quadrupole_coupling_size_MHz": 8.1, "highest_NQR_line_MHz": 2.36}, "O4": {"Vzz_1e21_V_per_m2": -12.2, "asymmetry": 0.82, "isotope": "17O", "quadrupole_coupling_size_MHz": 7.57, "highest_NQR_line_MHz": 2.06}}}, "structure": {"cell": {"a": 4.746, "b": 12.821, "c": 7.254, "beta": 128.81}, "sites": [["Zn", "4e", 0.197, 0.2318, 0.3811], ["H", "4e", 0.2701, 0.6088, 0.9535], ["H", "4e", 0.442, 0.627, 0.2183], ["Se", "4e", 0.3792, 0.598, 0.614], ["O", "4e", 0.0435, 0.6286, 0.6215], ["O", "4e", 0.2663, 0.1764, 0.6677], ["O", "4e", 0.2932, 0.6718, 0.3833], ["O", "4e", 0.4993, 0.1101, 0.3863]], "relaxed_in": "r²SCAN+rVV10", "starting_structure": "a calculated one from the Materials Project"}, "ground_state": {"method": "r²SCAN+rVV10", "program": "dft", "energy_above_hull_meV_per_atom": 4, "magnetic_order": "none"}, "notes_on_the_results": {"notes": ["Where the asymmetry is near 1, Vzz's sign and axis say little."]}, "run_times": {"this_property": ["r²SCAN+rVV10 single point with electric field gradients (32 atoms, 112 k-points): 14 s on 16 vCPUs (AMD EPYC)."]}}